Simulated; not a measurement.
{"property": "local vibrational modes of a defect", "host": "bulk 2H-MoS₂", "formula": "MoS2", "defect": "N on a site of S paired with a vacancy of S", "symbol": "N_S–v_S", "charge": "0", "space_group_of_the_host": "P6_3/mmc", "series": ["Local modes of N on a site of S paired with another defect, in bulk 2H-MoS₂", "Local modes of N_S–v_S in bulk 2H-MoS₂, by charge", "Local modes of N_S–v_S(0) across hosts"], "method": "Every value is calculated by DFT, and not measured, in the plane-wave PAW program VASP 6.6.1, and is in the meta-GGA r²SCAN unless it's under another method's name. The cell has 72 sites, on the measured lattice (Physical Review B 65, 0921051, 2002), with one mean-value k-point, a cutoff of 500 eV and the PAW files Mo_sv_GW, N_GW_new and S_GW. Each run began with a rough one in PBEsol. The form and spin that it starts from were the lowest at this charge in HSE06, in a search of many sites, shapes and spins in our DFT code, on an earlier build, in which this charge is stable for some Fermi levels. That leaves out states whose carrier spreads into the host's bands. Such a search misses a lower form in about 4% of cases. r²SCAN relaxed that start, and moved the light atom (N#1) by ±0.02 Å along three axes. The other force constants began as the perfect supercell's in r²SCAN, with guessed springs for new bonds. Those that a local mode needs were then calculated, by further moves along it, until at least 95% of it lay along calculated moves. That analysis is by our own code. To compare methods, the screened hybrid HSE06 and the GGAs PBEsol and RPBE were each set to relax the defect in that cell, and to move it there along the highest of those modes, up to three (only the highest of a degenerate set), allowing for a small change in their shape. All keep that one lattice. Each method's own would change its values. There is no dispersion term, spin–orbit coupling, temperature or zero-point expansion of the lattice.", "lab_check": "For modes of heavier atoms, r²SCAN passed a check against 45 measured lines in semiconductors, with none in an oxide. It found no mode for one. Its harmonic values of the rest were 2.0% off on average and 9% at worst, and its changes between defects in one host were 8% off, with the right sign in 269 of the 270 that were over 3%. HSE06 was about 2% off, and PBEsol and RPBE 3 to 4% too low. Over both H and heavier atoms, 45 isotope shifts were 4.6% off. Most of the measured lines were read in abstracts, reviews and tables, and no mode in a gap of the host's bands was among them.", "known_error": "In 95 defects in oxides, nitrides and other crystals with wide gaps, a cell of about twice this size changed local modes by 0.5% on average and 2.6% at most, but for one that relaxed otherwise. A 2×2×2 k-mesh changed those of about 120 defects by 0.2% on average and 3% at most. Harder PAW files at 950 eV changed 115 defects' modes by 0.5% on average and 7% at most. Moving every atom changed three defects' by at most 0.2%. A mode near a band's edge can count as local in one cell and not in another, and one can be missed if it's weakly localised, above all in a gap, or if it lies mostly on a displaced neighbour. Under 1,000 cm⁻¹ HSE06's values, which come from its forces, are now and then rough. ", "definitions": "A local mode here lies outside the perfect crystal's phonon bands (over 1% above their top, or in a gap and 2.5% clear of them), and has at least 30% of its kinetic energy on the light atoms and their neighbours. The defect's other atoms may have modes of their own, which are given apart, and only where they were calculated and lie over 2% above the bands. The point group is that of the atoms within about 3 Å of the defect, to 0.05 Å. Modes that it makes degenerate are given as one, at their mean, since the cell's shape and its k-points can split them, and can lower the point group too. Wavenumbers are harmonic unless they're called anharmonic, and are for each element's commonest isotope. Whether a mode shows in infrared absorption or Raman scattering isn't calculated. A light atom's force constants and own wavenumbers are with every other atom held, along its three principal axes, and aren't lines of a spectrum. Its quartiles are those of the wavenumbers among which its kinetic energy along that axis is shared once all atoms move. Inside the host's bands these are rough, since they rest mostly on the perfect crystal's force constants, and are no sharp lines. A small v is a vacancy.", "structure_in_r²SCAN": {"shape": "One N lies 0.97 Å from a 3-fold site of S, with 3 Mo at 1.93 Å. A 3-fold site of S is empty, 2.14 Å from the N.", "point_group": "Cs, but within 0.15 Å of C3v", "atoms_Å": {"N#1": "0.000 0.000 0.000", "Mo#2": "1.632 0.875 0.554", "Mo#3": "-1.633 0.873 0.557", "Mo#4": "-0.003 -1.834 0.614"}, "largest_force_left_eV/Å": 0.005}, "electrons_in_r²SCAN": {"net_spin_μB": 1, "moments_in_the_atoms'_spheres_μB": {"Mo#2": 0.4, "Mo#3": 0.4}, "least_gap_within_one_spin_at_the_k_point_eV": 0.43, "energies_of_other_net_spins_above_it_unrelaxed_eV": {"3 μB": 0.65}}, "top_of_the_host's_phonon_bands_in_r²SCAN": "476 cm⁻¹, from the force constants of a perfect cell of 120 sites. Those lack the long-range field of the longest longitudinal optical waves, which may lie higher, or in a gap. Without that field a gap among the optical bands can also close, and a mode in it then isn't listed.", "local_modes": [{"r²SCAN_wavenumber_cm⁻¹": 691, "degeneracy": 1, "lies": "45% above the host's phonon bands", "shares_of_its_kinetic_energy": {"N#1": 0.93, "Mo#2": 0.04, "Mo#3": 0.03}, "moves_for_a_longest_of_1": {"N#1": "-0.99 -0.11 0.01", "Mo#2": "0.07 0.03 0.01", "Mo#3": "0.06 -0.02 -0.01"}, "changes_of_bonds_with_those_moves": {"N#1–Mo#2": 0.96, "N#1–Mo#4": -0.12, "N#1–Mo#3": -0.86}, "direction_of_N#1's_move": "90° from the c axis", "isotopes_in_r²SCAN": [{"change": "¹⁵N in place of ¹⁴N at N#1", "wavenumber_cm⁻¹": 670, "shift_cm⁻¹": -21.7}], "by_method_cm⁻¹": {"r²SCAN": 691, "HSE06": 703, "PBEsol": 681, "RPBE": 672}, "methods'_range_as_%_of_their_mean": 4.5}, {"r²SCAN_wavenumber_cm⁻¹": 686, "degeneracy": 1, "lies": "44% above the host's phonon bands", "shares_of_its_kinetic_energy": {"N#1": 0.92, "Mo#4": 0.05}, "moves_for_a_longest_of_1": {"N#1": "-0.11 0.99 -0.05", "Mo#4": "0.00 -0.09 0.02"}, "changes_of_bonds_with_those_moves": {"N#1–Mo#2": -0.37, "N#1–Mo#4": 1.05, "N#1–Mo#3": -0.57}, "direction_of_N#1's_move": "87° from the c axis", "isotopes_in_r²SCAN": [{"change": "¹⁵N in place of ¹⁴N at N#1", "wavenumber_cm⁻¹": 665, "shift_cm⁻¹": -21.4}], "by_method_cm⁻¹": {"r²SCAN": 686, "HSE06": 687, "PBEsol": 679, "RPBE": 670}, "methods'_range_as_%_of_their_mean": 2.5}, {"r²SCAN_wavenumber_cm⁻¹": 497, "degeneracy": 1, "lies": "4% above the host's phonon bands, but so near them that the longest longitudinal optical waves, which the cell lacks, may reach it", "shares_of_its_kinetic_energy": {"N#1": 0.51, "Mo#2": 0.1, "Mo#3": 0.09, "Mo#4": 0.08}, "moves_for_a_longest_of_1": {"N#1": "0.00 -0.07 -1.00", "Mo#2": "0.11 0.07 0.11", "Mo#3": "-0.11 0.06 0.10", "Mo#4": "0.00 -0.10 0.10"}, "changes_of_bonds_with_those_moves": {"N#1–Mo#2": 0.47, "N#1–Mo#4": 0.39, "N#1–Mo#3": 0.46}, "direction_of_N#1's_move": "4° from the c axis", "isotopes_in_r²SCAN": [{"change": "¹⁵N in place of ¹⁴N at N#1", "wavenumber_cm⁻¹": 489, "shift_cm⁻¹": -7.9}], "by_method_cm⁻¹": {"r²SCAN": 497, "HSE06": 502, "PBEsol": 491, "RPBE": 494}, "methods'_range_as_%_of_their_mean": 2.2}], "light_atoms_in_r²SCAN": [{"atom": "N#1", "neighbours_Å": {"Mo#2": 1.933, "Mo#4": 1.934, "Mo#3": 1.934}, "principal_axes": [{"axis": "-1.00 -0.09 0.01", "force_constant_eV/Å²": 23.0, "own_wavenumber_cm⁻¹": 668, "quartiles_cm⁻¹": [690, 690, 690]}, {"axis": "-0.09 0.99 -0.05", "force_constant_eV/Å²": 22.5, "own_wavenumber_cm⁻¹": 661, "quartiles_cm⁻¹": [690, 690, 690]}, {"axis": "0.00 0.05 1.00", "force_constant_eV/Å²": 9.15, "own_wavenumber_cm⁻¹": 421, "quartiles_cm⁻¹": [350, 500, 500]}]}], "bonds_by_method_Å": {"mean from N#1 to Mo#2, Mo#4 and Mo#3": {"r²SCAN": 1.934, "HSE06": 1.928, "PBEsol": 1.934, "RPBE": 1.942}}, "host_crystal": {"primitive_cell_Å": ["3.1690 0.0000 0.0000", "-1.5845 2.7444 0.0000", "0.0000 0.0000 12.3240"], "supercell_matrices": {"72 sites": [[2, 4, 0], [2, -2, 0], [-1, 0, -1]]}}, "run_times": ["r²SCAN relaxation, force constants and local modes, in VASP, in the small cell (71 atoms): 11,796 s on 16 vCPUs (Intel Xeon).", "HSE06 relaxation and displacements, in VASP, in the small cell (71 atoms): 19,139 s on 32 vCPUs (AMD EPYC).", "PBEsol relaxation and displacements, in VASP, in the small cell (71 atoms): 943 s on 16 vCPUs (Intel Xeon).", "RPBE relaxation and displacements, in VASP, in the small cell (71 atoms): 1,393 s on 16 vCPUs (AMD EPYC).", "r²SCAN single point at another spin, in VASP, in the small cell (71 atoms): 176 s on 16 vCPUs (AMD EPYC)."]}